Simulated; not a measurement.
{"formula": "UOsGa5", "space_group": "P4/mmm", "property": "altermagnetism and spin splitting", "method": {"name": "r²SCAN", "program": "dft", "known_error": "Its classing of a given order agreed with a second analysis for all 137 antiferromagnets in our tests, so it is as sure as the calculated order and structure."}, "notes": ["These values belong to the calculated collinear order, which may well not be the real one, and another order would have others.", "In the calculated order, spins are opposed in all of the U–U pairs at 4.35 Å and in none at 6.16 Å. The real crystal's pattern can be another.", "The values leave out spin–orbit coupling.", "The remaining notes are on the crystal's structure and ground state.", "A partly filled 5f shell has several states in r²SCAN, and a calculation can end in one that is up to 0.1 eV per atom above the lowest, with another gap and another ranking of the magnetic orders. In our tests, r²SCAN's volumes for metals with moments on uranium ran from 4% too small to 7% too large.", "The moments on uranium are the spins alone, without the orbital moment, which opposes the spin and is usually as large or larger. The real moments on uranium, and their order, may be quite different, and in many such metals they vanish.", "DFT can miss strong correlation in the 5f bands of uranium, so the real states at the Fermi level may be quite different.", "r²SCAN can give a metal moments that are too large, or that the real one lacks, and can choose the wrong order."], "values": {"is_altermagnet": false, "largest_spin_moment_within_a_sphere_μB": 2.19}, "structure": {"cell": {"a": 4.355, "c": 6.715}, "sites": [["U", "1a", 0, 0, 0], ["Os", "1b", 0, 0, 0.5], ["Ga", "1c", 0.5, 0.5, 0], ["Ga", "4i", 0, 0.5, 0.3036]], "relaxed_in": "r²SCAN", "starting_structure": "a calculated one from the Materials Project"}, "ground_state": {"method": "r²SCAN", "program": "dft", "energy_above_hull_meV_per_atom": 0, "magnetic_order": "antiferromagnetic"}, "notes_on_the_results": {"notes": ["It isn't an altermagnet, since a translation takes one spin's atoms to the other's, which makes the two spins' bands the same at every k-point. None of the orders that were searched is one."]}}